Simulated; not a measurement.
{"formula": "PdVF6", "space_group": "P-1", "property": "band gap", "method": {"name": "HSE06, without phonons or spin–orbit coupling", "program": "dft", "known_error": "In our tests on 44 magnetic insulators of 3d metals, HSE06 missed the measured gap, mostly an edge of absorption, by 0.7 eV on average, and was usually too wide."}, "notes": ["Whether the gap is direct is judged in the zone of the magnetic cell, which is twice as large as the crystal's primitive cell and folds its bands.", "Excitations within a partly filled d shell can absorb light far below this gap.", "The remaining notes are on the crystal's structure and ground state.", "r²SCAN+U can choose the wrong magnetic order, or give one to a crystal that really has none.", "With a U, an order of the d orbitals can distort a crystal far more than it really does."], "caution": "The crystal's structure or ground state is in some doubt; see the notes after the results.", "values": {"band_gap_eV": 3.12, "gap_type": "indirect", "least_direct_gap_eV": 3.26, "sizes_of_the_largest_moments_within_atomic_spheres_μB": {"Pd": 1.48, "V": 0.77}}, "structure": {"cell": {"a": 5.038, "b": 5.049, "c": 5.471, "alpha": 90.14, "beta": 116.81, "gamma": 119.74}, "sites": [["Pd", "1a", 0, 0, 0], ["V", "1g", 0, 0.5, 0.5], ["F", "2i", 0.1359, 0.7163, 0.26], ["F", "2i", 0.1438, 0.8756, 0.722], ["F", "2i", 0.4507, 0.5904, 0.7324]], "relaxed_in": "r²SCAN+U (U = 1 eV on V)", "starting_structure": "a calculated one from the Open Quantum Materials Database"}, "ground_state": {"method": "r²SCAN+U", "program": "dft", "energy_above_hull_meV_per_atom": 0, "band_gap_eV": 1.19, "magnetic_order": "antiferromagnetic"}, "notes_on_the_results": {"notes": ["The remaining notes are on the crystal's structure and ground state.", "The crystal's relaxation began in space group R-3 with 8 atoms in the primitive cell, and didn't keep that symmetry.", "Against the structure on which the magnetic orders were first compared, the lowest one's relaxation strains the crystal by up to 1.7% and shifts atoms by up to 0.08 Å."]}, "run_times": {"this_property": ["HSE06 single point with band energies (16 atoms, 32 k-points, bands at 1 k-point, spin-polarised): 43 s on 16 vCPUs (AMD EPYC)."]}}